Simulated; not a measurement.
{"formula": "C14H14I2N2O2Pt", "space_group": "P2_1/c", "property": "orbital make-up of the electronic states", "method": {"name": "r²SCAN+rVV10, with Löwdin's projections of the states", "program": "our DFT code", "known_error": "In our tests on 61 crystals, our DFT code and VASP agreed within 0.05 eV on a centre and 1 point on a share nine times in ten, but another choice of orbitals often changes a share by 10 to 60% of itself, and typically moves a centre by 0.1 eV, or by 0.3 for an early metal's d and 0.7 for a metal's p."}, "notes": ["Our DFT code projects the states on free atoms' orbitals, made orthogonal by Löwdin's method, and our own script averages over energy, so counts and shares are approximate.", "A shell's centre is the mean energy of the middle 80% of its filled states, over all its element's atoms, and its marks are the means around their 10% and 90% points. Its count includes its share of the bonds, so a formally empty shell has one too.", "What a shell has below the lowest energy that is counted, as in the 2s bands of N, O and F, is left out, so its count can be short.", "Energies are from the valence-band top, and states are counted down to −12 eV. A shell may have gaps between its marks, so its centre is a mean and needn't be a level. Weight in a distant band can pull a mark far out, and the centre too.", "The shares of the highest filled and the lowest empty state are means over any states that are degenerate with them. Those within 0.3 eV can differ, since a flatter band nearby can outweigh that state.", "The rest of the states lies in shells that aren't named, such as most elements' outer s, or in no orbital, as between the atoms. Most metals' empty p shells aren't projected on, so their neighbours' counts and shares take in part of that weight.", "These states are calculated without spin–orbit coupling, which would split I 5p and Pt 5d.", "The remaining notes are on the crystal's structure and ground state.", "With spin–orbit coupling a gap in r²SCAN+rVV10 is usually too narrow, so it needn't be nearer the real one than the gap without."], "caution": "The crystal's structure or ground state is in some doubt; see the notes after the results.", "structure": {"cell": {"a": 4.455, "b": 16.253, "c": 11.326, "beta": 101.33}, "sites": [["N", "4e", 0.0242, 0.1164, 0.0635], ["H", "4e", 0.0042, 0.1595, 0.6725], ["H", "4e", -0.0844, 0.0939, 0.4464], ["H", "4e", 0.2083, 0.0679, 0.5684], ["H", "4e", 0.2256, 0.7278, 0.2257], ["H", "4e", 0.2079, 0.5846, 0.3023], ["H", "4e", 0.258, 0.1582, 0.9343], ["H", "4e", 0.2695, 0.0538, 0.4184], ["Pt", "2a", 0, 0, 0], ["C", "4e", 0.014, 0.2224, 0.642], ["C", "4e", 0.1055, 0.6354, 0.3419], ["C", "4e", 0.1137, 0.7152, 0.3005], ["C", "4e", 0.1544, 0.1761, 0.0093], ["C", "4e", 0.1523, 0.2422, 0.5457], ["C", "4e", 0.1646, 0.0929, 0.477], ["C", "4e", 0.2849, 0.1789, 0.4756], ["O", "4e", 0.4756, 0.1982, 0.4166], ["I", "4e", 0.3565, 0.5512, 0.6983]], "relaxed_in": "r²SCAN+rVV10", "starting_structure": "a measured one from the Crystallography Open Database"}, "values": {"filled_shells": {"N 2p": {"electrons_per_atom": 3.1, "centre_eV": -5.99, "lower_mark_eV": -9.1, "upper_mark_eV": -3.0}, "H 1s": {"electrons_per_atom": 0.6, "centre_eV": -6.23, "lower_mark_eV": -9.4, "upper_mark_eV": -4.3}, "Pt 5d": {"electrons_per_atom": 8.6, "centre_eV": -1.97, "lower_mark_eV": -5.2, "upper_mark_eV": -0.5}, "C 2p": {"electrons_per_atom": 2.6, "centre_eV": -5.78, "lower_mark_eV": -9.2, "upper_mark_eV": -2.4}, "O 2p": {"electrons_per_atom": 4.6, "centre_eV": -4.27, "lower_mark_eV": -7.6, "upper_mark_eV": -1.4}, "I 5p": {"electrons_per_atom": 5.4, "centre_eV": -1.57, "lower_mark_eV": -3.8, "upper_mark_eV": -0.4}}, "shares_within_0.3_eV_of_the_valence_band_top_percent": {"I 5p": 57, "Pt 5d": 39, "C 2p": 1, "H 1s": 1, "the rest": 3}, "shares_within_0.3_eV_of_the_conduction_band_bottom_percent": {"C 2p": 69, "O 2p": 14, "N 2p": 4, "Pt 5d": 3, "I 5p": 3, "H 1s": 2, "the rest": 5}, "shares_of_the_highest_filled_state_percent": {"I 5p": 67, "Pt 5d": 30, "C 2p": 1, "the rest": 2}, "shares_of_the_lowest_empty_state_percent": {"C 2p": 75, "O 2p": 17, "H 1s": 3, "N 2p": 2, "the rest": 4}}, "ground_state": {"method": "r²SCAN+rVV10", "program": "our DFT code", "energy_above_hull_meV_per_atom": 219, "magnetic_order": "none"}, "notes_on_the_results": {"notes": ["The remaining notes are on the crystal's structure and ground state.", "Its volume ends 7% smaller than in the measured structure from which it began. The calculation leaves out thermal and zero-point expansion.", "The ground state's band edges weren't searched for again with spin–orbit coupling, so its gap with that may be too wide.", "In our tests on crystals of molecules, so narrow a gap in r²SCAN+rVV10 was typically 25 to 40% narrower than HSE06's."]}, "run_times": {"this_property": ["Our DFT code, r²SCAN+rVV10 single point with density of states (70 atoms, 54 k-points, 260-point k-mesh for the density of states): 5.8 min on 16 vCPUs (Intel Xeon)."]}}